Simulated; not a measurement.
{"formula": "CrPd15Cu4", "space_group": "P4/mmm", "property": "orbital make-up of the electronic states", "method": {"name": "r²SCAN, with Löwdin's projections of the states", "program": "our DFT code", "known_error": "In our tests on 61 crystals, our DFT code and VASP agreed within 0.05 eV on a centre and 1 point on a share nine times in ten, but another choice of orbitals often changes a share by 10 to 60% of itself, and typically moves a centre by 0.1 eV, or by 0.3 for an early metal's d and 0.7 for a metal's p."}, "notes": ["Our DFT code projects the states on free atoms' orbitals, made orthogonal by Löwdin's method, and our own script averages over energy, so counts and shares are approximate.", "A shell's centre is the mean energy of the middle 80% of its filled states, over all its element's atoms, and its marks are the means around their 10% and 90% points. Its count includes its share of the bonds, so a formally empty shell has one too.", "Energies are from the Fermi level, and states are counted down to −12 eV, or −17 for Cr 3d. A shell may have gaps between its marks, so its centre is a mean and needn't be a level. Weight in a distant band can pull a mark far out, and the centre too.", "Densities of states are of both spins, and are converged to about 5%, except beside narrow peaks and in dips. Those at the Fermi level are averaged over about 0.1 eV, so beside a steep edge they take in its tail.", "The rest of the states lies in shells that aren't named, such as most elements' outer s, or in no orbital, as between the atoms. Most metals' empty p shells aren't projected on, so their neighbours' counts and shares take in part of that weight.", "The remaining notes are on the crystal's structure and ground state.", "r²SCAN puts the magnetic metals Cr, Fe and Co too low in energy beside many of their compounds, so one that has been made can seem unstable, most of all where that element is among its competing phases.", "r²SCAN can give a metal moments that are too large, or that the real one lacks, and can choose the wrong order."], "structure": {"cell": {"a": 3.849, "c": 19.23}, "sites": [["Cr", "1a", 0, 0, 0], ["Pd", "1c", 0.5, 0.5, 0], ["Pd", "2e", 0, 0.5, 0.5], ["Pd", "2h", 0.5, 0.5, 0.2017], ["Pd", "2h", 0.5, 0.5, 0.4008], ["Pd", "4i", 0, 0.5, 0.1018], ["Pd", "4i", 0, 0.5, 0.3014], ["Cu", "2g", 0, 0, 0.2023], ["Cu", "2g", 0, 0, 0.4005]], "relaxed_in": "r²SCAN", "starting_structure": "a calculated one from the Alexandria database"}, "values": {"filled_shells": {"Cr 3d": {"electrons_per_atom": 4.8, "centre_eV": -1.81, "lower_mark_eV": -4.4, "upper_mark_eV": -0.2}, "Pd 4d": {"electrons_per_atom": 9.3, "centre_eV": -2.7, "lower_mark_eV": -4.7, "upper_mark_eV": -0.6}, "Cu 3d": {"electrons_per_atom": 9.8, "centre_eV": -2.03, "lower_mark_eV": -3.7, "upper_mark_eV": -0.8}}, "states_at_the_fermi_level_per_eV_per_atom": 1.18, "mean_states_per_eV_per_atom_in_ranges_from_the_fermi_level": {"−1.5 to 0 eV": 1.77, "−0.3 to 0 eV": 1.22, "0 to 0.3 eV": 0.85, "0 to 1.5 eV": 0.41}, "shares_at_the_fermi_level_percent": {"Pd 4d": 82, "Cr 3d": 6, "Cu 3d": 3, "the rest": 9}, "states_at_the_fermi_level_per_eV_per_atom_of_its_element": {"Cr 3d": 1.53, "Pd 4d": 1.28, "Cu 3d": 0.18}}, "ground_state": {"method": "r²SCAN", "program": "our DFT code", "energy_above_hull_meV_per_atom": 4, "magnetic_order": "antiferromagnetic"}, "notes_on_the_results": {"notes": ["Within 1.5 eV of the Fermi level the density of states, per eV and atom and averaged over about 0.1 eV, is highest (2.51) at −0.70 eV. Within 1.5 eV of the Fermi level it is lowest (0.25) at the upper end of that range."]}, "run_times": {"this_property": ["Our DFT code, r²SCAN single point with density of states (40 atoms, 7×7×7 k-mesh, 12×12×12 k-mesh for the density of states, spin-polarised): 11 min on 16 vCPUs (Intel Xeon)."]}}